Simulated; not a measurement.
{"stack_from_the_bottom_up": "RuAl(110) | about 10 Å of melt-quenched Ti2ON | RuAl(110)", "subject": "The electrical resistance and the adhesion of a thin melt-quenched film between two conductors, as at the floor of a via in a chip's wiring.", "series": ["Conductors on both sides of about 10 Å of melt-quenched Ti2ON (what changes is the conductor)", "Liners between two crystals of RuAl(110) (what changes is the liner, which is one sheet, a film of about 1 nm, or a few such films)"], "method": {"structure": "Plane-wave PAW r²SCAN in our DFT code, at 0 K, with a smooth cutoff centred on 540 eV and no spin–orbit coupling. The slab has 188 atoms and 76 Å², with vacuum beyond it and a dipole correction. Its crystals share one plane lattice, at which each bulk was relaxed along the normal. Each lead's outer planes keep that bulk's spacing, and the upper ones move as one block. The rest was relaxed with 12 k-points in the plane and 0.2 eV of Gaussian smearing, without spin.", "search": "The film's atoms were placed at random and heated to 4250 K between frozen leads, at a chosen density, on the learned potential PET-MAD-XS. It was cooled at once or within up to 7 ps (with every mass set to 40 u), and then briefly warmed to 700 K with the leads and its thickness free. Of 45 such quenches, PET-MAD picked the lowest that kept both leads whole and were nowhere much ordered, or else the least ordered. r²SCAN relaxed 3, which can order one further, and its lowest is given. So they're small samples of a very fast quench, chosen against order, and neither the film's lowest form nor a deposited film.", "resistance": "Landauer transmission at zero bias between two semi-infinite perfect crystals, from plane-wave PAW DFT in our DFT code, in r²SCAN, PBEsol and LAK (the meta-GGA of Lebeda, Aschebrock and Kümmel), all on one structure. The junction's potential comes from a slab of 308 atoms, with about 15 Å or more of each crystal, k-points that span 38 Å or more, a Gaussian smearing of 0.1 eV and no search for lower electronic states. Each crystal's potential comes from a bulk run of its own. The plane waves fade out smoothly around 540 eV in r²SCAN, 510 eV in PBEsol and 570 eV in LAK. The conductance per area, G, is averaged over the electrons' energies at 300 K, with the atoms at rest, and is summed over 74 inequivalent k-points in r²SCAN, on a fixed mesh of 12×12. With G₁ and G₂ the perfect crystals' ballistic conductances, the specific resistance is 1/G − (1/G₁ + 1/G₂)/2, a formula that takes the arriving electrons' directions to be randomised. 1 fΩ m² is 10⁻¹⁵ Ω m².", "adhesion": "The stack is parted at the weakest rigid cut that was found, which may run through the film, along one of its faces or just inside a lead. The rigid work of separation leaves each half's atoms as they were. The potentials ranked 64 partings, and r²SCAN their best 3. The relaxed work is the same cut's, and is lowered by any energy that the quenched film frees by rearranging, so that cut or another may relax to much less. The whole film is also parted rigidly from each lead, which strips off any of its light atoms that have bonded to that lead, and can leave one with no neighbour. Each half keeps the stack's plane lattice, and for the relaxed work was shaken and relaxed by r²SCAN, with no search for reconstructions. The energies are single points with 22 k-points and 0.15 eV of smearing, extrapolated to none, each with a search for lower electronic states, which tries other magnetic orders in r²SCAN only. PBEsol and RPBE use r²SCAN's structures, scaled evenly to their own mean volume of the two leads."}, "checks_and_errors": {"resistance": "This method missed its lab check. On sharp joins of 27 pairs of elemental metals, the main method differed from the resistances measured in cold, mostly sputtered multilayers by a factor of 1.8 on average, with 16 too high, and several off by over threefold. A magnet counted by a quarter of the sum of its two spins' resistances. Without the 4 pairs that mix most in those samples the mean factor was 1.6. Where two pairs' measurements differ by over 75%, it ordered them rightly 83% of the time. Through a layer of h-BN it was many orders of magnitude under the one measurement, whose transferred sheet may not have been in clean contact. We found no usable measurement for a conducting liner, a residue or a compound's join. As a second code, SIESTA with TBtrans repeated 88 of our smaller junctions in PBEsol, on the same structures and by the same formula. Of those, 53 had a liner or residue, and 81 were drawn at random. It gave no result on 2 more. It hadn't finished 2 more. Our DFT code's whole resistance differed from SIESTA's by a median 1.9%, and by at most 17%.", "adhesion": "Works of adhesion missed our lab check, on 12 similar pairs, nearly all with Cu. Clean cells at 0 K differed from the measurements, most of which were made hot, by 99% of their size on average (10 too high).", "our_tests_of_these_stacks": "In 12 stacks without a quenched film, longer leads with refined k-points moved the resistance by under 4%, but by 9% through graphene, and in eight denser k-points moved the work by under 1%. The other samples show how much the arrangement matters. No wider repeat or slower quench was tried.", "limits": "Each sample is one small periodic patch, whose atoms are at rest. Semilocal functionals can make an oxide or a nitride conduct too well."}, "layers_in_r²SCAN": {"lower RuAl": {"crystal": "CsCl type", "surface_cells": 6, "principal_strains_in_the_plane_percent": [0.0, 0.0], "strain_along_the_normal_percent": 0.0}, "Ti2ON": {"atoms": {"Ti": 34, "O": 17, "N": 17}, "atoms_per_nm2": 90.1, "range_of_their_heights_A": 9.04}, "upper RuAl": {"crystal": "CsCl type", "surface_cells": 6, "principal_strains_in_the_plane_percent": [0.0, 0.0], "strain_along_the_normal_percent": 0.0, "least_angle_between_its_closest_rows_and_those_of_the_crystal_below_deg": 0}}, "resistance": {"by_method": {"r²SCAN": {"specific_resistance_fOhm_m2": 7.59, "conductance_per_fOhm_m2": 0.1201, "perfect_crystal's_ballistic_conductance_per_fOhm_m2": 1.36, "percent_of_channels_reflected": 91.2, "change_in_the_resistance_on_every_other_k_point_percent": -0.5}, "PBEsol": {"specific_resistance_fOhm_m2": 6.55, "conductance_per_fOhm_m2": 0.1374, "perfect_crystal's_ballistic_conductance_per_fOhm_m2": 1.36, "percent_of_channels_reflected": 89.9, "change_in_the_resistance_on_every_other_k_point_percent": -0.9}, "LAK": {"specific_resistance_fOhm_m2": 8.14, "conductance_per_fOhm_m2": 0.1127, "perfect_crystal's_ballistic_conductance_per_fOhm_m2": 1.36, "percent_of_channels_reflected": 91.7, "change_in_the_resistance_on_every_other_k_point_percent": 0.7}}, "range_across_methods_as_percent_of_their_mean": 21.5, "what_it_adds_to_a_via_of_10_by_10_nm_in_r²SCAN_ohm": 75.9}, "adhesion": {"the weakest cut": {"rigid_work_of_separation_J_m2": {"r²SCAN": 3.83, "PBEsol": 3.87, "RPBE": 2.9}, "relaxed_work_of_separation_J_m2": {"r²SCAN": 1.75, "PBEsol": 1.86, "RPBE": 0.85}, "where": "The cut leaves 8 Ti + 5 N + 3 O of the film below it and 26 Ti + 14 O + 12 N above.", "work_functions_of_the_relaxed_faces_in_r²SCAN_eV": {"lower half": 4.65, "upper half": 3.58}}, "lower RuAl | Ti2ON": {"rigid_work_of_parting_the_whole_film_from_that_lead_J_m2": {"r²SCAN": 4.62, "PBEsol": 4.84, "RPBE": 3.94}}, "Ti2ON | upper RuAl": {"rigid_work_of_parting_the_whole_film_from_that_lead_J_m2": {"r²SCAN": 4.97, "PBEsol": 5.16, "RPBE": 4.32}}}, "other_samples": [{"r²SCAN_energy_over_the_given_form_J_m2": 0.289, "r²SCAN_specific_resistance_fOhm_m2": 6.93, "spin": "Unlike the given form's, its transmission has moments of up to 0.2 μB.", "r²SCAN_rigid_work_of_separation_J_m2": 3.58, "r²SCAN_relaxed_work_of_separation_J_m2": 1.46, "notes": ["The film is disordered, apart from any layering.", "The cut leaves 26 Ti + 14 N + 12 O of the film below it and 8 Ti + 5 O + 3 N above.", "As the halves relaxed, 24 of the film's 68 atoms moved by over 0.5 Å, and the furthest went 2.0 Å."]}, {"r²SCAN_energy_over_the_given_form_J_m2": 0.375, "r²SCAN_specific_resistance_fOhm_m2": 8.32, "r²SCAN_rigid_work_of_separation_J_m2": 3.67, "r²SCAN_relaxed_work_of_separation_J_m2": 1.76, "notes": ["The film is disordered, apart from any layering.", "The cut leaves 23 Ti + 13 N + 12 O of the film below it and 11 Ti + 5 O + 4 N above.", "As the halves relaxed, 12 of the film's 68 atoms moved by over 0.5 Å, and the furthest went 1.3 Å."]}], "with_copper_for_comparison": {"Cu(111) | about 10 Å of melt-quenched Ti2ON | Cu(111)": {"specific_resistance_fOhm_m2": {"r²SCAN": 4.04, "PBEsol": 3.4, "LDA": 3.38}, "rigid_work_of_separation_J_m2": {"r²SCAN": 2.69, "PBEsol": 2.88, "RPBE": 2.09}, "notes": ["The cut parts the whole film cleanly from the lower lead.", "r²SCAN's resistance is with spin, and with moments of up to 0.7 μB at or near the film. Without spin the same structure has 3.58 fΩ m² (11% less). PBEsol and LDA lost those moments, which may be an artefact of r²SCAN, so the value without spin is the one to compare across methods."]}}, "bonds_and_charges_in_r²SCAN": {"Ti2ON": {"its_atoms": {"N": {"atoms": 17, "mean_bader_charge_e": -1.7, "mean_hirshfeld_moment_muB": 0.0}, "O": {"atoms": 17, "mean_bader_charge_e": -1.33, "mean_hirshfeld_moment_muB": 0.0}, "Ti": {"atoms": 34, "mean_bader_charge_e": 1.71, "mean_hirshfeld_moment_muB": 0.01}}, "their_neighbours": {"N-N": {"shortest_A": 2.48}, "N-O": {"shortest_A": 2.46}, "N-Al": {"shortest_A": 1.9, "within_2.3_A": {"for_each_atom": 0.1, "mean_A": 1.9}}, "N-Ti": {"shortest_A": 1.82, "within_2.59_A": {"for_each_atom": 4.8, "mean_A": 2.09}}, "N-Ru": {"shortest_A": 2.05, "within_2.59_A": {"for_each_atom": 0.1, "mean_A": 2.1}}, "O-N": {"shortest_A": 2.46}, "O-O": {"shortest_A": 2.36}, "O-Al": {"shortest_A": 3.02}, "O-Ti": {"shortest_A": 1.82, "within_2.53_A": {"for_each_atom": 4.1, "mean_A": 2.07}}, "O-Ru": {"shortest_A": 3.12}, "Ti-N": {"shortest_A": 1.82, "within_2.59_A": {"for_each_atom": 2.4, "mean_A": 2.09}}, "Ti-O": {"shortest_A": 1.82, "within_2.53_A": {"for_each_atom": 2.1, "mean_A": 2.07}}, "Ti-Al": {"shortest_A": 2.66, "within_3.19_A": {"for_each_atom": 0.6, "mean_A": 2.92}}, "Ti-Ti": {"shortest_A": 2.57, "within_3.48_A": {"for_each_atom": 7.7, "mean_A": 3.05}}, "Ti-Ru": {"shortest_A": 2.23, "within_3.48_A": {"for_each_atom": 0.9, "mean_A": 2.76}}}, "the_leads'_atoms_that_it_touches_beyond_that_range": {"Al": {"atoms": 12, "mean_bader_charge_e": 1.84, "mean_hirshfeld_moment_muB": 0.0}, "Ru": {"atoms": 12, "mean_bader_charge_e": -2.07, "mean_hirshfeld_moment_muB": 0.0}}}, "the leads' deeper relaxed planes": {"lower RuAl": {"Al": {"atoms": 12, "mean_bader_charge_e": 2.09, "mean_hirshfeld_moment_muB": 0.0}, "Ru": {"atoms": 12, "mean_bader_charge_e": -2.25, "mean_hirshfeld_moment_muB": -0.01}}, "upper RuAl": {"Ru": {"atoms": 12, "mean_bader_charge_e": -2.26, "mean_hirshfeld_moment_muB": -0.01}, "Al": {"atoms": 12, "mean_bader_charge_e": 2.09, "mean_hirshfeld_moment_muB": 0.0}}}, "net_bader_charge_e_per_nm2": {"lower RuAl": -3.1, "Ti2ON": 8.9, "upper RuAl": -5.8}}, "notes": ["The film is partly ordered: in its most ordered slice of 16 heavy atoms, the strongest Bragg peak off the normal has 0.92 of a lattice's amplitude, against 0.69 for random places.", "Of its 17 O atoms, the lower lead bonds to none and the upper to none.", "Of its 17 N atoms, the lower lead bonds to 1 and the upper to none.", "As the halves relaxed, 15 of the film's 68 atoms moved by over 0.5 Å, and the furthest went 1.1 Å.", "r²SCAN found moments of up to 0.3 μB in the stack, 0.3 μB in the lower half, 0.3 μB in the upper half, 1.3 μB in the rigid lower half and 0.8 μB in the rigid upper half, counting the slab's far faces.", "PBEsol found moments of up to 0.9 μB in the rigid lower half, counting the slab's far faces.", "RPBE found moments of up to 1.1 μB in the rigid lower half and 0.5 μB in the rigid upper half, counting the slab's far faces."], "structure": {"about": "The relaxed slab. Its first 24 atoms and its next 24 are perfect crystal, which the lower and the upper lead continue.", "cell_A": [[8.9491, 0.0, 0.0], [2.983, 8.4373, 0.0], [0.0, 0.0, 43.0]], "atoms_A": [["Al", 4.475, 2.109, 8.609], ["Al", 4.475, 6.328, 8.609], ["Al", 1.492, 2.109, 8.609], ["Al", 10.441, 6.328, 8.609], ["Al", 7.458, 2.109, 8.609], ["Al", 7.458, 6.328, 8.609], ["Ru", 2.983, 0.0, 8.609], ["Ru", 2.983, 4.219, 8.609], ["Ru", 0.0, 0.0, 8.609], ["Ru", 8.949, 4.219, 8.609], ["Ru", 5.966, 0.0, 8.609], ["Ru", 5.966, 4.219, 8.609], ["Al", 4.475, 0.0, 6.5], ["Al", 4.475, 4.219, 6.5], ["Al", 1.492, 0.0, 6.5], ["Al", 1.492, 4.219, 6.5], ["Al", 7.458, 0.0, 6.5], ["Al", 7.458, 4.219, 6.5], ["Ru", 5.966, 6.328, 6.5], ["Ru", 2.983, 2.109, 6.5], ["Ru", 2.983, 6.328, 6.5], ["Ru", 8.949, 2.109, 6.5], ["Ru", 8.949, 6.328, 6.5], ["Ru", 5.966, 2.109, 6.5], ["Ru", 3.886, 6.642, 33.655], ["Ru", 3.886, 2.424, 33.655], ["Ru", 6.869, 6.642, 33.655], ["Ru", 6.869, 2.424, 33.655], ["Ru", 9.852, 6.642, 33.655], ["Ru", 0.903, 2.424, 33.655], ["Al", 2.394, 4.533, 33.655], ["Al", 2.394, 0.315, 33.655], ["Al", 5.377, 4.533, 33.655], ["Al", 5.377, 0.315, 33.655], ["Al", 8.36, 4.533, 33.655], ["Al", 8.36, 0.315, 33.655], ["Ru", 3.886, 4.533, 35.765], ["Ru", 3.886, 0.315, 35.765], ["Ru", 6.869, 4.533, 35.765], ["Ru", 6.869, 0.315, 35.765], ["Ru", 9.852, 4.533, 35.765], ["Ru", 0.903, 0.315, 35.765], ["Al", 2.394, 2.424, 35.765], ["Al", 5.377, 6.642, 35.765], ["Al", 5.377, 2.424, 35.765], ["Al", 8.36, 6.642, 35.765], ["Al", 8.36, 2.424, 35.765], ["Al", 2.394, 6.642, 35.765], ["Al", 4.487, 8.349, 14.888], ["Al", 1.538, 4.1, 14.732], ["Al", 7.42, 0.048, 14.918], ["Al", 7.462, 4.207, 14.825], ["Al", 4.454, 0.009, 14.94], ["Al", 4.429, 4.249, 14.742], ["Ru", 2.899, 6.341, 14.987], ["Ru", 9.068, 2.056, 14.907], ["Ru", 8.971, 6.364, 15.07], ["Ru", 5.962, 2.16, 15.11], ["Ru", 5.973, 6.288, 15.12], ["Ru", 2.964, 2.066, 15.485], ["Al", 4.487, 6.341, 12.831], ["Al", 1.536, 2.075, 12.746], ["Al", 10.399, 6.33, 12.808], ["Al", 7.426, 2.1, 12.832], ["Al", 7.461, 6.33, 12.852], ["Al", 4.475, 2.104, 12.878], ["Ru", 2.974, 4.211, 12.746], ["Ru", 11.911, 8.417, 12.845], ["Ru", 8.944, 4.202, 12.809], ["Ru", 5.943, 0.0, 12.849], ["Ru", 5.964, 4.217, 12.8], ["Ru", 2.994, 0.02, 12.867], ["Al", 4.494, 4.229, 10.681], ["Al", 1.489, 0.001, 10.726], ["Al", 10.423, 4.213, 10.676], ["Al", 7.451, -0.002, 10.718], ["Al", 7.454, 4.216, 10.697], ["Al", 4.477, -0.002, 10.717], ["Ru", 3.007, 2.11, 10.702], ["Ru", 2.982, 6.327, 10.711], ["Ru", 8.943, 2.101, 10.708], ["Ru", 8.942, 6.324, 10.71], ["Ru", 5.957, 2.106, 10.719], ["Ru", 5.971, 6.341, 10.721], ["Ru", 9.985, 4.429, 27.117], ["Ru", 0.817, 0.274, 27.127], ["Ru", 3.946, 4.558, 27.183], ["Ru", 3.845, 0.35, 27.183], ["Ru", 7.003, 4.518, 26.957], ["Ru", 6.775, 0.397, 27.25], ["Al", 8.311, 2.407, 27.521], ["Al", 2.349, 6.629, 27.327], ["Al", 2.34, 2.347, 27.528], ["Al", 5.456, 6.635, 27.411], ["Al", 5.355, 2.49, 27.445], ["Al", 8.421, 6.649, 27.444], ["Ru", 0.888, 2.409, 29.486], ["Ru", 3.878, 6.641, 29.408], ["Ru", 3.89, 2.42, 29.477], ["Ru", 6.881, 6.634, 29.438], ["Ru", 6.852, 2.44, 29.493], ["Ru", 9.872, 6.652, 29.436], ["Al", 8.357, 0.308, 29.443], ["Al", 2.401, 4.528, 29.402], ["Al", 2.372, 0.293, 29.445], ["Al", 5.4, 4.546, 29.406], ["Al", 5.354, 0.309, 29.462], ["Al", 8.387, 4.538, 29.372], ["Ru", 0.903, 0.313, 31.557], ["Ru", 3.886, 4.535, 31.54], ["Ru", 3.877, 0.31, 31.559], ["Ru", 6.877, 4.537, 31.536], ["Ru", 6.868, 0.315, 31.555], ["Ru", 9.851, 4.545, 31.534], ["Al", 2.406, 6.643, 31.556], ["Al", 2.392, 2.43, 31.575], ["Al", 5.368, 6.636, 31.55], ["Al", 5.369, 2.427, 31.586], ["Al", 8.363, 6.646, 31.559], ["Al", 8.361, 2.426, 31.585], ["N", 9.169, 2.862, 21.637], ["O", 8.598, 8.258, 20.323], ["Ti", 3.172, 4.872, 19.921], ["Ti", 4.639, 2.273, 20.071], ["Ti", 3.586, 1.63, 22.727], ["N", 7.443, 6.205, 21.172], ["Ti", 11.033, 6.757, 17.315], ["N", 3.184, 3.252, 21.312], ["N", 0.901, 2.025, 18.487], ["Ti", 4.023, 6.118, 25.063], ["O", 0.942, 0.259, 20.936], ["N", 8.467, 3.947, 17.577], ["O", 7.656, 1.632, 19.797], ["N", 9.075, 7.437, 24.393], ["O", 7.539, 0.192, 22.07], ["Ti", 5.94, 6.448, 22.663], ["Ti", 2.26, 0.982, 17.563], ["O", 10.259, 4.415, 19.487], ["O", 4.475, 5.78, 21.317], ["O", 11.286, 6.883, 19.697], ["O", 5.991, 4.696, 17.985], ["N", 10.098, 5.836, 22.018], ["Ti", 8.55, 3.444, 19.511], ["O", 8.006, 1.896, 24.111], ["Ti", 6.796, 8.006, 20.439], ["Ti", 6.067, 5.277, 19.893], ["N", 5.392, 1.916, 18.321], ["N", 5.762, 6.861, 24.638], ["Ti", 8.083, 0.163, 25.202], ["N", 4.844, 2.359, 24.247], ["Ti", 1.649, 3.835, 17.517], ["Ti", 0.5, 1.049, 22.831], ["Ti", 8.711, 7.53, 22.313], ["Ti", 9.27, 6.223, 20.066], ["O", 6.246, 6.89, 18.818], ["Ti", 8.162, 4.654, 22.167], ["Ti", 3.344, 3.188, 25.21], ["Ti", 7.468, 5.864, 24.889], ["N", 6.769, 8.209, 22.476], ["Ti", 8.012, 2.169, 16.869], ["Ti", 5.797, 0.286, 17.44], ["Ti", 2.771, 7.122, 21.77], ["Ti", 10.388, 6.075, 24.044], ["N", 10.352, 5.33, 16.169], ["Ti", 1.73, 3.684, 22.698], ["N", 6.522, 4.594, 23.447], ["Ti", 4.695, 3.953, 22.673], ["Ti", 7.301, 2.0, 21.568], ["O", 3.199, 4.712, 23.874], ["N", 1.983, 2.049, 24.004], ["O", 3.209, 1.036, 19.291], ["O", 4.035, 7.846, 17.832], ["Ti", 8.86, 0.334, 19.16], ["Ti", 5.197, 0.542, 25.204], ["N", 7.636, 0.301, 17.533], ["Ti", 9.481, 2.984, 25.201], ["O", 6.867, 3.736, 20.63], ["Ti", 2.241, 0.288, 25.131], ["Ti", 1.85, 2.051, 20.419], ["O", 9.131, 4.457, 23.97], ["Ti", 4.803, 3.278, 17.267], ["N", 3.112, 7.446, 23.762], ["Ti", 7.68, 5.646, 17.377], ["Ti", 4.872, 6.199, 17.324], ["Ti", 6.559, 3.13, 24.807], ["O", 9.009, 6.801, 18.155], ["N", 3.372, 5.006, 17.918], ["O", 5.408, 2.131, 21.861]]}, "run_times": ["r²SCAN relaxation of a bulk crystal, in our DFT code (2 atoms): 9 s on 16 vCPUs (AMD EPYC).", "r²SCAN relaxation of the bulk crystals on their common plane lattice, in our DFT code (2 atoms): 12 s on 16 vCPUs (AMD EPYC).", "melting and quenching of the film with the learned potentials PET-MAD-XS and PET-MAD (188 atoms): 1,106 s on 16 vCPUs (Intel Xeon).", "r²SCAN relaxation of the stack, in our DFT code, 3 runs (188 atoms): 42 to 208 s each on one H100.", "r²SCAN single point, in our DFT code, 18 runs (80 to 188 atoms): 64 to 775 s each on one H100.", "search for the weakest rigid cut with the learned potentials PET-MAD-XS and PET-MAD, 3 runs (188 atoms): 140 to 163 s each on 16 vCPUs (AMD EPYC, Intel Xeon).", "r²SCAN single point, in our DFT code, 12 runs (48 to 78 atoms): 1,553 to 11,526 s each on 16 vCPUs (AMD EPYC, Intel Xeon).", "r²SCAN relaxation of one of the parted halves, in our DFT code, 3 runs (76 to 80 atoms): 376 to 1,037 s each on 16 vCPUs (Intel Xeon).", "PBEsol relaxation of a bulk crystal, in our DFT code (2 atoms): 9 s on 16 vCPUs (AMD EPYC).", "PBEsol single point, in our DFT code, 4 runs (60 to 76 atoms): 210 to 1,375 s each on 16 vCPUs (AMD EPYC, Intel Xeon).", "RPBE relaxation of a bulk crystal, in our DFT code (2 atoms): 14 s on 16 vCPUs (AMD EPYC).", "RPBE single point, in our DFT code, 4 runs (60 to 76 atoms): 320 to 1,188 s each on 16 vCPUs (Intel Xeon, Intel Xeon 6975P-C).", "r²SCAN relaxation of one of the parted halves, in our DFT code, 3 runs (80 to 112 atoms): 33 to 49 s each on one H100.", "PBEsol single point, in our DFT code, 4 runs (112 to 188 atoms): 34 to 64 s each on one H100.", "RPBE single point, in our DFT code, 4 runs (112 to 188 atoms): 31 to 58 s each on one H100.", "PBEsol single point, in our DFT code (128 atoms): 1,156 s on 32 vCPUs (Intel Xeon).", "RPBE single point, in our DFT code (128 atoms): 4,592 s on 32 vCPUs (Intel Xeon).", "r²SCAN transmission in our DFT code, 3 runs (308 atoms): 161 to 391 s each on one H100.", "PBEsol transmission in our DFT code (308 atoms): 142 s on one H100.", "LAK transmission in our DFT code (308 atoms): 158 s on one H100.", "r²SCAN single point, in our DFT code, in which at least one calculation stopped for want of memory, 2 runs: 1,177 to 5,858 s each on 16 vCPUs (Intel Xeon, Intel Xeon 6975P-C).", "r²SCAN relaxation of one of the parted halves, in our DFT code (108 atoms): 379 s on 32 vCPUs (AMD EPYC).", "r²SCAN single point, in our DFT code, 2 runs (80 to 108 atoms): 3,214 to 3,492 s each on 32 vCPUs (AMD EPYC, Intel Xeon)."]}